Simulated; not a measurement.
{"material": "amorphous Y₂O₃ on InAs", "family": "amorphous insulators on silicon, germanium and other cubic channels", "design": {"channel": "InAs", "host": "Y", "guest": "Y", "share": 0.3, "nitrogen": 0}, "what": "one periodic stack of amorphous Y₂O₃ and InAs(001), with two interfaces", "formula": "In48Y58As40O99", "method": "A stack is periodic, with two abrupt interfaces on InAs(001), and has no native oxide, interlayer, hydrogen or fixed charge. Both of the channel's faces end in In. The insulator has just enough extra anions to take the electrons of the faces' cut bonds. The insulator was melted and quenched between the faces by the learned potential PET-MAD, with every mass set to 25 u, under restraints that keep the channel whole, its back bonds free of anions, the anions apart and the film unpolarised. Then r²SCAN relaxed it for up to about eight steps at one k-point, with the channel's inner planes held, and lined up the two sides by the potentials at their atoms. The insulator's edges are medians over 6 cells of the glass alone, which PET-MAD quenched and r²SCAN relaxed. They are from PBE0 with 1/ε∞ of exact exchange, in one snapshot of PET-MAD's zero-point and 300 K vibrations. The channel's edges are HSE06's at r²SCAN's lattice, with the valence edge raised as spin–orbit coupling raises r²SCAN's. The code is our DFT code, but for the channel's lattice and spin–orbit shift and the glass's ε∞, which are VASP's.", "check_against_measurements": {"summary": "This method failed its check, against internal photoemission from one group on 12 channels and photoemission from seven groups on silicon. Between channels, a change in the insulator's conduction edge over the channel's valence edge was 0.68 eV off (root mean square), where 0.5 was allowed and predicting no change gives 0.70. A change of insulator was 0.69 eV off for electrons, against 0.64, and 0.87 for holes, against 0.92. Without silica, both were about twice as far off as predicting no change. Against internal photoemission, the conduction edges of insulators other than silica lay 0.5 eV too low on silicon, on average, and 0.5 eV too high on germanium. Barriers for holes were 0.7 eV too high on average, and Al₂O₃'s and HfO₂'s on silicon 0.9 to 2.3 eV too high. Nine of the alloy channels weren't compared, SiGe among them. The channel's gap, which the barrier for electrons subtracts, is unchecked, as are the density, the permittivity and the bonds.", "properties": {}}, "caveats": ["The potential feels no long-range field, and it sets where the ions near the interface end up, and so the interface's dipole. Melting eight pairs again in r²SCAN moved their mean barriers by up to 0.7 eV, and the standard errors leave that out.", "A stack has a gap if r²SCAN gives it over 0.3 eV at its one k-point. The others are averaged in, and the mean is unsound if they are the majority.", "By our own rule, a cell is partly crystallised if its cations' strongest Bragg peak is over half a perfect crystal's. Glassy ones have 0.15 to 0.4 of it, and some lie between.", "The hybrid's gaps of these glasses can miss those of real films by about 2 eV either way. Silica's is 9.9 eV against a measured 8.9 (Afanas'ev and Stesmans, 2000)."], "this_stack": {"electron_barrier_ev": 2.995, "hole_barrier_ev": 2.232, "r2scan_gap_at_one_k_point_ev": 1.261}, "mean_of_all_stacks": {"electron_barrier_ev": 2.838, "hole_barrier_ev": 2.389, "percent_with_a_gap": 100.0}, "partly_crystallised": false, "strongest_bragg_peak_of_the_cations": 0.366, "mean_atom_of_the_channel_faces": {"bonds_to_insulator_anions": 2.312, "bonds_to_insulator_cations": 0.062, "bonds_along_the_face": 0.0, "share_with_under_four_bonds": 0.062}, "largest_force_left_ev_angstrom": 0.143, "quench_ps": 13.8, "structure_from_learned_potential": {"lattice_angstrom": [[12.219, 0.0, 0.0], [0.0, 12.219, 0.0], [0.0, 0.0, 33.095]], "sites_fractional": [["In", 0.0487, 0.0065, 0.4684], ["In", 0.2541, 0.2304, 0.4587], ["In", 0.0214, 0.5151, 0.4592], ["In", 0.2618, 0.7533, 0.4711], ["In", 0.4902, 0.9791, 0.4647], ["In", 0.7331, 0.2246, 0.4396], ["In", 0.5175, 0.5462, 0.4736], ["In", 0.7579, 0.7702, 0.4624], ["As", 0.1353, 0.3737, 0.4168], ["As", 0.3828, 0.1126, 0.4147], ["As", 0.1402, 0.8717, 0.4172], ["As", 0.377, 0.6243, 0.4194], ["As", 0.6157, 0.3875, 0.4162], ["As", 0.8966, 0.1095, 0.4168], ["As", 0.6289, 0.8815, 0.4141], ["As", 0.8769, 0.6311, 0.4176], ["In", 0.0041, 0.2519, 0.3696], ["In", 0.2508, 0.9981, 0.3679], ["In", 0.004, 0.7542, 0.3705], ["In", 0.2567, 0.5029, 0.37], ["In", 0.5016, 0.2523, 0.3689], ["In", 0.7544, 0.0008, 0.3681], ["In", 0.5005, 0.7497, 0.371], ["In", 0.7506, 0.5035, 0.3695], ["As", 0.125, 0.125, 0.323], ["As", 0.375, 0.375, 0.323], ["As", 0.125, 0.625, 0.323], ["As", 0.375, 0.875, 0.323], ["As", 0.625, 0.125, 0.323], ["As", 0.875, 0.375, 0.323], ["As", 0.625, 0.625, 0.323], ["As", 0.875, 0.875, 0.323], ["In", 0.0, 0.0, 0.2769], ["In", 0.25, 0.25, 0.2769], ["In", 0.0, 0.5, 0.2769], ["In", 0.25, 0.75, 0.2769], ["In", 0.5, 0.0, 0.2769], ["In", 0.75, 0.25, 0.2769], ["In", 0.5, 0.5, 0.2769], ["In", 0.75, 0.75, 0.2769], ["As", 0.125, 0.375, 0.2308], ["As", 0.375, 0.125, 0.2308], ["As", 0.125, 0.875, 0.2308], ["As", 0.375, 0.625, 0.2308], ["As", 0.625, 0.375, 0.2308], ["As", 0.875, 0.125, 0.2308], ["As", 0.625, 0.875, 0.2308], ["As", 0.875, 0.625, 0.2308], ["In", 0.0, 0.25, 0.1846], ["In", 0.25, 0.0, 0.1846], ["In", 0.0, 0.75, 0.1846], ["In", 0.25, 0.5, 0.1846], ["In", 0.5, 0.25, 0.1846], ["In", 0.75, 0.0, 0.1846], ["In", 0.5, 0.75, 0.1846], ["In", 0.75, 0.5, 0.1846], ["As", 0.125, 0.125, 0.1384], ["As", 0.375, 0.375, 0.1384], ["As", 0.125, 0.625, 0.1384], ["As", 0.375, 0.875, 0.1384], ["As", 0.625, 0.125, 0.1384], ["As", 0.875, 0.375, 0.1384], ["As", 0.625, 0.625, 0.1384], ["As", 0.875, 0.875, 0.1384], ["In", 0.9975, 0.0072, 0.0912], ["In", 0.2559, 0.2438, 0.0932], ["In", 0.9964, 0.5028, 0.0942], ["In", 0.2627, 0.7421, 0.0918], ["In", 0.5019, 0.9979, 0.0916], ["In", 0.7429, 0.2616, 0.0903], ["In", 0.5005, 0.5014, 0.0889], ["In", 0.7448, 0.7545, 0.0929], ["As", 0.1268, 0.3747, 0.0513], ["As", 0.3901, 0.1345, 0.045], ["As", 0.1421, 0.885, 0.0488], ["As", 0.3909, 0.6382, 0.0376], ["As", 0.622, 0.3816, 0.039], ["As", 0.8899, 0.1537, 0.0429], ["As", 0.6212, 0.8705, 0.0425], ["As", 0.8841, 0.6411, 0.0491], ["In", 0.9906, 0.3202, 0.9938], ["In", 0.2689, 0.0033, 0.0019], ["In", 0.0527, 0.7314, 0.0079], ["In", 0.2463, 0.501, 0.006], ["In", 0.5174, 0.2208, 0.9856], ["In", 0.7461, 0.0246, 0.0119], ["In", 0.4993, 0.7885, 0.9766], ["In", 0.7603, 0.529, 0.9998], ["O", 0.6146, 0.5616, 0.6492], ["O", 0.7269, 0.1964, 0.6427], ["O", 0.4823, 0.7923, 0.8249], ["O", 0.6441, 0.833, 0.9369], ["Y", 0.3032, 0.0888, 0.6497], ["Y", 0.5178, 0.711, 0.6379], ["O", 0.4082, 0.583, 0.6134], ["O", 0.8784, 0.4852, 0.8846], ["O", 0.7064, 0.958, 0.5895], ["O", 0.6405, 0.69, 0.5776], ["O", 0.6281, 0.1876, 0.5656], ["O", 0.635, 0.1447, 0.4803], ["Y", 0.5779, 0.4489, 0.8167], ["Y", 0.7799, 0.1967, 0.8337], ["O", 0.0377, 0.7762, 0.9468], ["Y", 0.4834, 0.4723, 0.9475], ["Y", 0.0354, 0.6965, 0.6338], ["O", 0.109, 0.5839, 0.9851], ["O", 0.9811, 0.5305, 0.6529], ["O", 0.282, 0.1806, 0.7076], ["O", 0.0453, 0.925, 0.5211], ["Y", 0.2946, 0.6722, 0.5769], ["Y", 0.6192, 0.4885, 0.7097], ["O", 0.814, 0.7641, 0.8741], ["Y", 0.0799, 0.4295, 0.6105], ["O", 0.2089, 0.7867, 0.6228], ["O", 0.8598, 0.1766, 0.5372], ["O", 0.8564, 0.2458, 0.8961], ["O", 0.6535, 0.65, 0.4878], ["Y", 0.684, 0.0213, 0.6521], ["O", 0.21, 0.09, 0.9516], ["O", 0.1656, 0.9463, 0.7954], ["O", 0.113, 0.6023, 0.5826], ["O", 0.5448, 0.968, 0.525], ["O", 0.564, 0.88, 0.6521], ["Y", 0.5424, 0.5139, 0.5778], ["Y", 0.7771, 0.5275, 0.5225], ["O", 0.4835, 0.6609, 0.9317], ["O", 0.4048, 0.9731, 0.7759], ["O", 0.0683, 0.3633, 0.9381], ["O", 0.0714, 0.1821, 0.8848], ["O", 0.8923, 0.8461, 0.7568], ["Y", 0.7182, 0.043, 0.5305], ["Y", 0.7787, 0.0062, 0.7508], ["Y", 0.877, 0.9103, 0.8335], ["O", 0.5998, 0.6106, 0.8535], ["O", 0.3468, 0.5358, 0.8158], ["Y", 0.2842, 0.3352, 0.8069], ["O", 0.0173, 0.576, 0.7829], ["O", 0.4171, 0.8284, 0.4794], ["O", 0.6601, 0.3233, 0.858], ["Y", 0.3668, 0.6015, 0.7538], ["O", 0.0183, 0.7818, 0.8288], ["Y", 0.845, 0.4651, 0.7625], ["O", 0.099, 0.6914, 0.6995], ["O", 0.4425, 0.6095, 0.5288], ["O", 0.3449, 0.2581, 0.6317], ["O", 0.4596, 0.3121, 0.8109], ["O", 0.1409, 0.3153, 0.5612], ["Y", 0.0397, 0.7292, 0.532], ["Y", 0.2467, 0.04, 0.7458], ["O", 0.3182, 0.4034, 0.9622], ["O", 0.9898, 0.9394, 0.888], ["Y", 0.2292, 0.261, 0.9279], ["O", 0.263, 0.4528, 0.7429], ["Y", 0.7989, 0.5339, 0.6432], ["O", 0.6771, 0.3852, 0.7654], ["O", 0.8351, 0.6569, 0.9515], ["O", 0.9022, 0.0716, 0.7992], ["Y", 0.7458, 0.3766, 0.9153], ["Y", 0.0101, 0.9954, 0.6743], ["O", 0.512, 0.3347, 0.6942], ["Y", 0.2477, 0.7987, 0.6861], ["O", 0.3001, 0.1996, 0.8662], ["O", 0.1159, 0.6408, 0.4814], ["O", 0.409, 0.7232, 0.6994], ["O", 0.8423, 0.7172, 0.6413], ["O", 0.4545, 0.4478, 0.8849], ["O", 0.4717, 0.3446, 0.575], ["O", 0.3187, 0.0577, 0.5796], ["O", 0.7889, 0.0418, 0.875], ["O", 0.6436, 0.7969, 0.7343], ["Y", 0.5424, 0.2739, 0.5172], ["O", 0.6285, 0.0959, 0.9735], ["Y", 0.3034, 0.2458, 0.5672], ["Y", 0.3197, 0.3423, 0.69], ["Y", 0.1684, 0.5833, 0.8258], ["O", 0.9358, 0.3171, 0.6167], ["O", 0.7845, 0.5877, 0.7148], ["Y", 0.9861, 0.5525, 0.9368], ["O", 0.0033, 0.1436, 0.7037], ["O", 0.4991, 0.09, 0.6377], ["O", 0.7048, 0.8977, 0.8069], ["Y", 0.4238, 0.6318, 0.8666], ["Y", 0.7993, 0.7638, 0.7064], ["O", 0.8664, 0.4174, 0.9707], ["O", 0.6183, 0.0425, 0.7175], ["O", 0.0618, 0.6169, 0.8812], ["O", 0.4355, 0.8025, 0.5831], ["Y", 0.5367, 0.2561, 0.6298], ["O", 0.337, 0.9545, 0.6926], ["Y", 0.9344, 0.0928, 0.9144], ["O", 0.2622, 0.7153, 0.8608], ["O", 0.8305, 0.9878, 0.9568], ["O", 0.6062, 0.4408, 0.5134], ["O", 0.5216, 0.0509, 0.8786], ["Y", 0.3097, 0.8461, 0.8159], ["O", 0.2533, 0.9425, 0.8723], ["O", 0.7564, 0.3955, 0.6828], ["Y", 0.0063, 0.2666, 0.522], ["O", 0.3867, 0.9137, 0.964], ["O", 0.1694, 0.1866, 0.7878], ["Y", 0.6612, 0.0038, 0.9192], ["Y", 0.1169, 0.8015, 0.8869], ["Y", 0.877, 0.2689, 0.6802], ["O", 0.5407, 0.5742, 0.7644], ["O", 0.8289, 0.9522, 0.6843], ["Y", 0.5394, 0.7678, 0.5273], ["Y", 0.0657, 0.7968, 0.7633], ["Y", 0.7849, 0.2722, 0.586], ["O", 0.7595, 0.8665, 0.5138], ["O", 0.9264, 0.4243, 0.503], ["Y", 0.4881, 0.2627, 0.8783], ["O", 0.1243, 0.9173, 0.7147], ["O", 0.9745, 0.3708, 0.7281], ["Y", 0.4851, 0.9726, 0.5876], ["Y", 0.9921, 0.2101, 0.7652], ["O", 0.5815, 0.3173, 0.9377], ["O", 0.647, 0.125, 0.7962], ["O", 0.4051, 0.1938, 0.9366], ["O", 0.1355, 0.0303, 0.6302], ["Y", 0.9096, 0.6311, 0.8406], ["O", 0.3658, 0.2547, 0.5051], ["O", 0.6616, 0.5222, 0.9473], ["Y", 0.8727, 0.8245, 0.9338], ["O", 0.155, 0.409, 0.8421], ["O", 0.22, 0.7873, 0.5331], ["O", 0.1795, 0.4252, 0.6633], ["Y", 0.6749, 0.6687, 0.9099], ["O", 0.7982, 0.188, 0.7353], ["Y", 0.3611, 0.0288, 0.9139], ["Y", 0.0882, 0.5066, 0.7125], ["Y", 0.5027, 0.9005, 0.7142], ["Y", 0.6406, 0.7176, 0.7964], ["Y", 0.6242, 0.2232, 0.7407], ["Y", 0.0003, 0.347, 0.8691], ["Y", 0.1644, 0.0833, 0.8436], ["Y", 0.1577, 0.9287, 0.5765], ["O", 0.9073, 0.3164, 0.8111], ["O", 0.7736, 0.5917, 0.802], ["O", 0.8726, 0.666, 0.5392], ["O", 0.995, 0.8268, 0.5902], ["O", 0.2399, 0.7211, 0.7726], ["O", 0.7404, 0.451, 0.5817], ["Y", 0.5522, 0.9849, 0.8169], ["O", 0.1152, 0.1585, 0.4869], ["Y", 0.7965, 0.795, 0.5799]]}, "structure_after_r2scan": {"lattice_angstrom": [[12.219, 0.0, 0.0], [0.0, 12.219, 0.0], [0.0, 0.0, 33.095]], "sites_fractional": [["In", 0.0362, 0.0018, 0.4677], ["In", 0.2426, 0.2236, 0.4581], ["In", 0.0134, 0.5116, 0.4591], ["In", 0.2542, 0.7531, 0.4723], ["In", 0.488, 0.9792, 0.4656], ["In", 0.7219, 0.2172, 0.4432], ["In", 0.5041, 0.5412, 0.4739], ["In", 0.7499, 0.759, 0.4658], ["As", 0.1297, 0.3713, 0.4167], ["As", 0.3787, 0.1106, 0.415], ["As", 0.1365, 0.8709, 0.4174], ["As", 0.3703, 0.6243, 0.4196], ["As", 0.6139, 0.3841, 0.4166], ["As", 0.8874, 0.1086, 0.4175], ["As", 0.6264, 0.8766, 0.4156], ["As", 0.8718, 0.6303, 0.4175], ["In", 0.9995, 0.2491, 0.3702], ["In", 0.2483, 0.9961, 0.3683], ["In", 0.002, 0.7526, 0.3711], ["In", 0.2537, 0.5008, 0.3705], ["In", 0.4987, 0.2499, 0.3696], ["In", 0.7493, 0.9961, 0.3688], ["In", 0.4981, 0.7476, 0.3719], ["In", 0.7482, 0.4999, 0.37], ["As", 0.125, 0.125, 0.323], ["As", 0.375, 0.375, 0.323], ["As", 0.125, 0.625, 0.323], ["As", 0.375, 0.875, 0.323], ["As", 0.625, 0.125, 0.323], ["As", 0.875, 0.375, 0.323], ["As", 0.625, 0.625, 0.323], ["As", 0.875, 0.875, 0.323], ["In", 0.0, 0.0, 0.2769], ["In", 0.25, 0.25, 0.2769], ["In", 0.0, 0.5, 0.2769], ["In", 0.25, 0.75, 0.2769], ["In", 0.5, 0.0, 0.2769], ["In", 0.75, 0.25, 0.2769], ["In", 0.5, 0.5, 0.2769], ["In", 0.75, 0.75, 0.2769], ["As", 0.125, 0.375, 0.2308], ["As", 0.375, 0.125, 0.2308], ["As", 0.125, 0.875, 0.2308], ["As", 0.375, 0.625, 0.2308], ["As", 0.625, 0.375, 0.2308], ["As", 0.875, 0.125, 0.2308], ["As", 0.625, 0.875, 0.2308], ["As", 0.875, 0.625, 0.2308], ["In", 0.0, 0.25, 0.1846], ["In", 0.25, 0.0, 0.1846], ["In", 0.0, 0.75, 0.1846], ["In", 0.25, 0.5, 0.1846], ["In", 0.5, 0.25, 0.1846], ["In", 0.75, 0.0, 0.1846], ["In", 0.5, 0.75, 0.1846], ["In", 0.75, 0.5, 0.1846], ["As", 0.125, 0.125, 0.1384], ["As", 0.375, 0.375, 0.1384], ["As", 0.125, 0.625, 0.1384], ["As", 0.375, 0.875, 0.1384], ["As", 0.625, 0.125, 0.1384], ["As", 0.875, 0.375, 0.1384], ["As", 0.625, 0.625, 0.1384], ["As", 0.875, 0.875, 0.1384], ["In", 0.9952, 0.008, 0.0907], ["In", 0.2534, 0.2455, 0.093], ["In", 0.9944, 0.5038, 0.0939], ["In", 0.2586, 0.7453, 0.0911], ["In", 0.5021, 0.9967, 0.0913], ["In", 0.7408, 0.2633, 0.0896], ["In", 0.4993, 0.502, 0.0883], ["In", 0.7432, 0.7559, 0.0924], ["As", 0.1157, 0.3679, 0.0511], ["As", 0.3854, 0.1326, 0.0458], ["As", 0.1332, 0.881, 0.0474], ["As", 0.3829, 0.6364, 0.0373], ["As", 0.6157, 0.379, 0.0387], ["As", 0.8846, 0.1517, 0.0421], ["As", 0.6131, 0.8648, 0.042], ["As", 0.8772, 0.6368, 0.0487], ["In", 0.9777, 0.3178, 0.9927], ["In", 0.2619, 0.0024, 0.0027], ["In", 0.0423, 0.7248, 0.007], ["In", 0.2348, 0.4964, 0.007], ["In", 0.5038, 0.2178, 0.985], ["In", 0.7353, 0.0227, 0.0127], ["In", 0.4819, 0.7812, 0.9754], ["In", 0.748, 0.529, 0.998], ["O", 0.5926, 0.5509, 0.6483], ["O", 0.7032, 0.1935, 0.6435], ["O", 0.4597, 0.7829, 0.8232], ["O", 0.6255, 0.8255, 0.9371], ["Y", 0.2772, 0.0841, 0.6497], ["Y", 0.4992, 0.7061, 0.6373], ["O", 0.39, 0.5783, 0.6125], ["O", 0.8609, 0.4791, 0.8844], ["O", 0.706, 0.9539, 0.5916], ["O", 0.6223, 0.6865, 0.5795], ["O", 0.6108, 0.1808, 0.5665], ["O", 0.6145, 0.1347, 0.4804], ["Y", 0.5546, 0.4422, 0.8169], ["Y", 0.7582, 0.189, 0.8336], ["O", 0.0164, 0.7603, 0.946], ["Y", 0.4653, 0.4667, 0.9451], ["Y", 0.0167, 0.6888, 0.6332], ["O", 0.0994, 0.578, 0.9842], ["O", 0.9606, 0.5245, 0.6533], ["O", 0.2576, 0.1761, 0.7071], ["O", 0.0235, 0.9173, 0.5197], ["Y", 0.2775, 0.6682, 0.576], ["Y", 0.5942, 0.4805, 0.7094], ["O", 0.7942, 0.753, 0.8742], ["Y", 0.0575, 0.4218, 0.6109], ["O", 0.1891, 0.7815, 0.6222], ["O", 0.8395, 0.1772, 0.5357], ["O", 0.8356, 0.2391, 0.8959], ["O", 0.6415, 0.6405, 0.4884], ["Y", 0.6618, 0.0159, 0.652], ["O", 0.1956, 0.0872, 0.9536], ["O", 0.1442, 0.9408, 0.7954], ["O", 0.0926, 0.5956, 0.5819], ["O", 0.5263, 0.9672, 0.5283], ["O", 0.5409, 0.8769, 0.6513], ["Y", 0.5263, 0.5093, 0.5779], ["Y", 0.7625, 0.5191, 0.5216], ["O", 0.4637, 0.6549, 0.93], ["O", 0.3829, 0.9667, 0.776], ["O", 0.0538, 0.3577, 0.9371], ["O", 0.0484, 0.1725, 0.8839], ["O", 0.8701, 0.8401, 0.7568], ["Y", 0.6996, 0.0366, 0.5329], ["Y", 0.7542, 0.9995, 0.7513], ["Y", 0.854, 0.9016, 0.8334], ["O", 0.5778, 0.6039, 0.8524], ["O", 0.3257, 0.5284, 0.8147], ["Y", 0.2635, 0.3351, 0.8032], ["O", 0.9973, 0.5704, 0.7815], ["O", 0.4102, 0.8284, 0.4795], ["O", 0.6397, 0.3176, 0.8575], ["Y", 0.3452, 0.5975, 0.7531], ["O", 0.9969, 0.7749, 0.8282], ["Y", 0.8185, 0.4552, 0.7609], ["O", 0.0775, 0.687, 0.6988], ["O", 0.4294, 0.6076, 0.5283], ["O", 0.3214, 0.2529, 0.631], ["O", 0.4367, 0.3033, 0.8106], ["O", 0.118, 0.3082, 0.5615], ["Y", 0.0238, 0.7225, 0.5308], ["Y", 0.2248, 0.0348, 0.7459], ["O", 0.3039, 0.397, 0.9633], ["O", 0.9632, 0.9266, 0.8896], ["Y", 0.2145, 0.2564, 0.929], ["O", 0.2419, 0.446, 0.7428], ["Y", 0.7783, 0.5285, 0.6448], ["O", 0.6511, 0.3785, 0.7651], ["O", 0.8145, 0.6487, 0.952], ["O", 0.8784, 0.0644, 0.8], ["Y", 0.7282, 0.3716, 0.9143], ["Y", 0.9861, 0.9873, 0.6755], ["O", 0.4896, 0.327, 0.6939], ["Y", 0.2257, 0.7942, 0.6856], ["O", 0.2817, 0.184, 0.8689], ["O", 0.1103, 0.6342, 0.4821], ["O", 0.3874, 0.7197, 0.6991], ["O", 0.8244, 0.7102, 0.6412], ["O", 0.4332, 0.4397, 0.8833], ["O", 0.454, 0.3392, 0.5753], ["O", 0.2916, 0.0522, 0.5798], ["O", 0.7649, 0.0337, 0.8755], ["O", 0.623, 0.7951, 0.7336], ["Y", 0.5242, 0.2673, 0.5184], ["O", 0.6175, 0.0944, 0.9745], ["Y", 0.2811, 0.2406, 0.5669], ["Y", 0.2969, 0.3365, 0.6892], ["Y", 0.1468, 0.5769, 0.8247], ["O", 0.9144, 0.3093, 0.6187], ["O", 0.7583, 0.5854, 0.7146], ["Y", 0.9705, 0.5498, 0.9362], ["O", 0.9795, 0.1349, 0.7047], ["O", 0.4742, 0.0846, 0.6372], ["O", 0.6825, 0.8882, 0.8073], ["Y", 0.4019, 0.6267, 0.8653], ["Y", 0.7785, 0.7602, 0.706], ["O", 0.8531, 0.4142, 0.9702], ["O", 0.5953, 0.0378, 0.7173], ["O", 0.0422, 0.6097, 0.8797], ["O", 0.4171, 0.7955, 0.5828], ["Y", 0.5153, 0.2495, 0.63], ["O", 0.314, 0.9505, 0.6923], ["Y", 0.9119, 0.0846, 0.9136], ["O", 0.2405, 0.7085, 0.8597], ["O", 0.8124, 0.9808, 0.9573], ["O", 0.5898, 0.4336, 0.5139], ["O", 0.5017, 0.0432, 0.8791], ["Y", 0.2871, 0.8406, 0.8156], ["O", 0.2306, 0.935, 0.8726], ["O", 0.7388, 0.3918, 0.6861], ["Y", 0.9897, 0.2608, 0.5197], ["O", 0.3758, 0.9129, 0.9642], ["O", 0.149, 0.181, 0.7875], ["Y", 0.6396, 0.998, 0.9207], ["Y", 0.0943, 0.7943, 0.8859], ["Y", 0.8542, 0.2605, 0.6814], ["O", 0.518, 0.5683, 0.7635], ["O", 0.805, 0.9475, 0.6851], ["Y", 0.5293, 0.7657, 0.528], ["Y", 0.0443, 0.7906, 0.7631], ["Y", 0.7663, 0.2675, 0.5865], ["O", 0.7243, 0.8563, 0.5162], ["O", 0.9151, 0.4212, 0.5021], ["Y", 0.4685, 0.2541, 0.8775], ["O", 0.1027, 0.9118, 0.7151], ["O", 0.953, 0.3632, 0.7284], ["Y", 0.4537, 0.9675, 0.5877], ["Y", 0.9694, 0.203, 0.7658], ["O", 0.5639, 0.3121, 0.9367], ["O", 0.6246, 0.1153, 0.7964], ["O", 0.39, 0.1886, 0.9371], ["O", 0.1104, 0.0207, 0.6312], ["Y", 0.8885, 0.6217, 0.8394], ["O", 0.3486, 0.2497, 0.5058], ["O", 0.6427, 0.5165, 0.9464], ["Y", 0.8517, 0.8171, 0.934], ["O", 0.1342, 0.4012, 0.8404], ["O", 0.2041, 0.7867, 0.5332], ["O", 0.1563, 0.4196, 0.6636], ["Y", 0.6548, 0.6621, 0.9085], ["O", 0.7756, 0.1827, 0.7369], ["Y", 0.3397, 0.0255, 0.9131], ["Y", 0.0641, 0.5008, 0.7126], ["Y", 0.4796, 0.8958, 0.7138], ["Y", 0.6191, 0.7086, 0.7949], ["Y", 0.6001, 0.2156, 0.7414], ["Y", 0.9814, 0.3391, 0.8687], ["Y", 0.1469, 0.0794, 0.8433], ["Y", 0.1335, 0.9226, 0.5766], ["O", 0.8849, 0.3093, 0.8113], ["O", 0.7516, 0.5818, 0.8015], ["O", 0.8531, 0.6659, 0.5336], ["O", 0.976, 0.8164, 0.5887], ["O", 0.2182, 0.7152, 0.7724], ["O", 0.7267, 0.447, 0.5817], ["Y", 0.5306, 0.9759, 0.8174], ["O", 0.1043, 0.1529, 0.4868], ["Y", 0.7805, 0.7889, 0.5803]]}, "definitions": "The barrier for holes is the channel's valence edge less the insulator's, and that for electrons is the insulator's conduction edge less the channel's. By our own rule, the glass's valence edge passes over one filled level for every 20 anions, which in oxides usually puts it 0.2 to 0.7 eV under the highest, and with nitrogen can put it further. Its conduction edge passes over up to as many empty levels that are spread over fewer than ten atoms.", "run_times": ["r²SCAN and HSE06 on the channel's crystal in our DFT code (8 atoms): 52 s on 16 vCPUs (AMD EPYC).", "melt, quench and vibrations of the glass with PET-MAD, 6 runs (100 atoms): 794 to 1,457 s each on 4 vCPUs (AMD EPYC, Intel Xeon).", "r²SCAN relaxation of the glass in our DFT code, 6 runs (100 atoms): 71 to 793 s each on 16 vCPUs (AMD EPYC, Intel Xeon).", "levels of the glass in our DFT code, once with HSE06 and twice with dielectric-dependent PBE0, 6 runs (100 atoms): 268 to 374 s each on 16 vCPUs (AMD EPYC, Intel Xeon).", "melt and quench of the insulator on the channel with PET-MAD, 10 runs (245 atoms): 550 to 1,357 s each on 16 vCPUs (AMD EPYC, Intel Xeon).", "r²SCAN relaxation of the stack in our DFT code, 10 runs (245 atoms): 278 to 586 s each on 16 vCPUs (AMD EPYC, Intel Xeon)."]}